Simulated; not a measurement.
{"formula": "Y3Sb2As", "space_group": "P-3m1", "property": "relaxed structure and formation energy", "method": {"name": "r²SCAN+rVV10", "program": "dft"}, "notes": ["A learned potential took the relaxation's first steps, and DFT finished it. No distortion of lower symmetry was looked for, except any that an order of spins or orbitals brings, so the crystal may be unstable against one.", "The values with spin–orbit coupling rest on a further run, with no atom moved. All the others leave it out.", "The hull is built from a list of measured and predicted phases of these elements, in the same method. Most of those were relaxed by a learned potential and then loosely by DFT, which in a few left the potential's cell as it was.", "In our tests the cohesive energies of 22 transition metals missed by 0.4 eV per atom on average, and a compound carries its elements' errors in proportion.", "The states at the Fermi level are averaged over about 0.1 eV.", "A label such as Y1 counts that element's sites, in the structure's order.", "The formation energy is relative to hcp Y (ferromagnetic in r²SCAN+rVV10, unlike the real metal; the moments lower that metal by about 40 meV per Y atom), rhombohedral Sb and grey As.", "Our list of phases has no other structure of this formula, so none was compared."], "values": {"formation_energy_eV_per_atom": -1.528, "energy_above_hull_meV_per_atom": 19, "cohesive_energy_eV_per_atom": 5.14, "band_gap_eV": 0.0, "states_at_fermi_level_per_eV_per_atom": 0.11, "unenhanced_sommerfeld_coefficient_mJ_per_K2_per_mol_of_atoms": 0.27, "density_g_per_cm3": 5.84, "volume_Å3_per_atom": 27.75, "magnetic_order": "none", "formation_energy_with_spin_orbit_eV_per_atom": -1.53, "band_gap_with_spin_orbit_eV": 0.0, "states_at_fermi_level_with_spin_orbit_per_eV_per_atom": 0.11, "dimensions_of_bonding": 3, "is_polar": false, "nearest_neighbours_Å": {"Y–As": 2.94, "Y–Sb": 3.07}, "neighbours": {"Y1": "6 Sb at 3.07 Å [octahedron]", "Y2": "3 As at 2.94 Å and 3 Sb at 3.08 Å", "Sb": "6 Y (3 at 3.07 and 3 at 3.08 Å) [octahedron]", "As": "6 Y at 2.94 Å [AsY₆ octahedron]"}, "lowest_mixture_of_other_formulas": [{"formula": "YSb", "space_group": "Fm-3m", "share_of_atoms": 0.667, "formation_energy_eV_per_atom": -1.405, "structure_is_from": "the Materials Project"}, {"formula": "YAs", "space_group": "Fm-3m", "share_of_atoms": 0.333, "formation_energy_eV_per_atom": -1.831, "structure_is_from": "the Materials Project"}], "energy_above_that_mixture_meV_per_atom": 19}, "structure": {"cell": {"a": 4.267, "c": 10.558}, "sites": [["Y", "1a", 0, 0, 0], ["Y", "2d", "1/3", "2/3", 0.3475], ["Sb", "2d", "1/3", "2/3", 0.8272], ["As", "1b", 0, 0, 0.5]], "relaxed_in": "r²SCAN+rVV10", "before_relaxation": {"source": "a calculated one from the Open Quantum Materials Database", "space_group": "P-3m1", "cell": {"a": 4.283, "c": 10.588}, "sites": [["Y", "1a", 0, 0, 0], ["Y", "2d", "1/3", "2/3", 0.3478], ["Sb", "2d", "1/3", "2/3", 0.8273], ["As", "1b", 0, 0, 0.5]]}}, "notes_on_the_results": {"notes": ["Through its 3 As, Y2 shares edges with 3 Y, and corners with 9 Y (Y–As–Y 93 to 180°). That count leaves out Sb.", "No lower state came from starting with parallel spins.", "Its electrons could fill whole bands, but these overlap the next by at least 0.97 eV."], "on_the_method": {"known_error": "On compounds with a large volume per atom in our tests, it missed measured formation enthalpies by 0.06 eV per atom and volumes by 1.7% on average. Its competing phases and elements may have used any of our builds. Put on one zero, their energies agreed within 0.13 meV per atom in nine of ten, but about one magnetic run in fifty ended in another state."}}, "run_times": {"relaxation_and_ground_state": ["The learned potential PET-MAD, first guess at the structure, which DFT may not use (6 atoms): 15 s on 4 vCPUs (AMD EPYC).", "r²SCAN+rVV10 single point, 5 runs (6 atoms): from 7 s (243 k-points, light settings) to 12 s (576 k-points) on 4 vCPUs (AMD EPYC), summing to 52 s.", "r²SCAN+rVV10 relaxation (6 atoms, 243 k-points, 5 steps): 7 s on 16 vCPUs (AMD EPYC).", "r²SCAN+rVV10 single point with band energies (6 atoms, 243 k-points, bands at 139 k-points): 7 s on 16 vCPUs (AMD EPYC).", "r²SCAN+rVV10 single point with density of states (6 atoms, 144 k-points, 1,152-point k-mesh for the density of states): 11 s on 4 vCPUs (AMD EPYC).", "r²SCAN+rVV10+SOC single point with density of states (6 atoms, 144 k-points, 1,152-point k-mesh for the density of states): 13 s on 16 vCPUs (AMD EPYC).", "Together these used 12 vCPU-minutes."]}}